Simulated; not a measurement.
{"formula": "Ti2VPt", "space_group": "P4_2/mmc", "property": "plasma frequency and Fermi velocity", "method": {"name": "r²SCAN", "program": "The DFT code and BoltzTraP2 26.3.1", "known_error": "In our tests on 28 metals, its plasma frequencies missed the measured ones by 13% in the median and were mostly too high, most of all in the magnets Fe and FeSn, at 1.7 and 2.6 times the measured."}, "notes": ["BoltzTraP2 interpolated the bands from 168 irreducible k-points. The sums over the Fermi surface are at 300 K, without spin–orbit coupling. The plasma frequency is Drude's, unscreened. All electrons are taken to have one mean free path λ, which isn't calculated. Correlations that make electrons heavier are left out.", "These are the figures of the magnetic order that is given, and can change much with that order."], "caution": "The crystal's structure or ground state is in some doubt; see the notes after the results.", "values": {"plasma_frequency_eV": 3.26, "rms_fermi_velocity_1e5_m_per_s": 2.5, "resistivity_times_mean_free_path_1e-16_ohm_m2": 12.9, "lowest_plasma_frequency_eV": 2.36, "highest_plasma_frequency_eV": 3.63, "resistivity_times_mean_free_path_along_best_axis_1e-16_ohm_m2": 10.8, "resistivity_times_mean_free_path_along_worst_axis_1e-16_ohm_m2": 21.5}, "structure": {"cell": {"a": 4.959, "c": 4.913}, "sites": [["Ti", "4j", 0.2538, 0, 0], ["V", "2f", 0.5, 0.5, 0.25], ["Pt", "2c", 0, 0.5, 0]], "relaxed_in": "r²SCAN", "starting_structure": "a calculated one from the Open Quantum Materials Database"}, "ground_state": {"method": "r²SCAN", "program": "dft", "energy_above_hull_meV_per_atom": 11, "magnetic_order": "antiferromagnetic", "kind_of_order_is_decided_in_this_method": false}, "notes_on_the_results": {"notes": ["The plasma frequency is 3.63 eV in the ab plane and 2.36 along c, with a root mean square of 3.26. On their own k-mesh, these sums have 0.99 states per eV and atom at the Fermi level.", "The resistivity times λ is 10.8 × 10⁻¹⁶ Ω m² in the ab plane and 21.5 along c, with a harmonic mean of 12.9.", "The remaining notes are on the crystal's structure and ground state.", "The crystal lies 11 meV per atom above another structure of this formula, one from OQMD in space group Ama2.", "The magnetic order is undecided, since the lowest states are too close to rank with confidence. DFT often gives a metal weak moments that the real one lacks, so this one's may not be real."]}, "run_times": {"this_property": ["r²SCAN single point with band energies, 3 runs (8 atoms, 686 k-points, spin-polarised): from 20 s (bands at 70 k-points) to 44 s (bands at 320 k-points) on 16 vCPUs (AMD EPYC), summing to 92 s.", "BoltzTraP2, band interpolation and Boltzmann transport, 2 runs (8 atoms, 14 bands): 5 s (70 irreducible k-points) and 5 s (168 irreducible k-points) on 4 vCPUs (AMD EPYC).", "Together these used 25 vCPU-minutes."]}}